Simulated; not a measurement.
{"subject": "A step of wet etching: the Si–C bond of Si(OH)F₂–CH₃, attacked in water by OH⁻, with 3 further water molecules", "context": "The cluster is a free molecule that stands for one site of a low-k organosilicate, with no lattice to hold it. The etchant is met in TMAH, KOH and ammonia baths. Clusters and etchants are crossed systematically, so this needn't be a workable etch, and one step's rate isn't a film's etch rate.", "cluster_smiles": "O[Si:1](F)(F)[CH3:2]", "etchant_smiles": "[OH-:3]", "numbered_atoms": "1 is the centre, 2 leaves it, and 3 or an atom like it attacks. Protons on N, O, S and halogens are free to move, so the names are of the starting forms.", "total_charge": -1, "method": {"search": "A learned potential (OrbMol-v2), with a correction for the solvent that we fitted to DFT, searched at random for the complexes, intermediates and saddles, with protons passing directly or by way of the other molecules. It kept only paths on which the named etchant breaks the named bond, though a water may bind the centre too, and which leave the cluster's other bonds whole. So an attack by another of the molecules, on another bond or on a capping group may be faster. Most of that search ran on a quicker network that we taught to copy the potential, which then refined the lowest. All structures are closed shells, so no path by way of radicals, or of the solid's own electrons and holes, was searched.", "structures_and_vibrations": "B3LYP-D4 in PySCF, in a C-PCM continuum of water with SMD's radii (but at least 2 Å for metals), then converged the lowest candidates, followed each saddle downhill to both its ends by relaxations in short steps, and gave the vibrations, by differences of its forces. Its basis is def2-SVP on H to F, and def2-TZVP on heavier atoms without the main groups' f functions, with diffuse functions on N, chalcogens and halogens. Every structure, vibration and energy here is from DFT or beyond. ", "energies": "Final energies are single points by PySCF, in the def2-TZVPD basis with density fitting, in SMD's continuum of water at 25 °C, with SMD18's radii for Br and I and at least 2 Å for each metal. Elements past Kr have def2's scalar-relativistic core potentials, and there is no other relativity, no spin–orbit coupling and no counterpoise correction. The second continuum is C-PCM, with 1.2 times the van der Waals radii (1.32 Å for H, and at least 2.4 Å for metals) and no surface tensions. The values in a vacuum are on the same structures. There most ions with two or more negative charges don't bind their last electrons, which only the basis holds in. CCSD(T) is a composite estimate of its basis limit in a vacuum, with ωB97M-V's solvation energy added: Hartree–Fock in quadruple zeta, MP2's correlation extrapolated from triple and quadruple zeta (both by PySCF), and Psi4's DLPNO-CCSD(T) less its local MP2 in triple zeta, with its normal cut-offs, but for a tight one on pairs and looser ones on triples. The bases are jun-cc-pV(n+d)Z for H, B to F and Al to Cl, cc-pwCVnZ for the d block, and aug-cc-pwCVnZ less its highest diffuse shell for the heavier p block, with core potentials from Cu on. The d block's outer cores and the heavier p block's d shells are correlated, and other cores are frozen. On 14 small reactions of ours, the local approximation was 0.014 eV (0.6% of their mean size) from canonical CCSD(T) on average, and at most 0.04 eV (3%), and bound every complex a little too weakly.", "charges_and_bond_orders": "Charges, Wiberg's bond orders (both in intrinsic atomic orbitals) and frontier levels are ωB97M-V's in SMD. Atoms are numbered by their lines in that point's own structure, and angles are in degrees.", "free_energies": "A free energy adds to each method's energy the zero-point and thermal terms of a rigid rotor and harmonic oscillator, with Grimme's free-rotor entropy for soft modes, at 1 mol/L. Each state is the lowest arrangement that was found for it, with no symmetry number or entropy of conformers, so values are for one bond. Changes of conformer and of hydrogen bonds, the moves of protons away from an intermediate's centre or within the reactants' and products' complexes, and a metal's uptake of water are all taken to be fast.", "barriers_and_rates": "The barrier is the largest rise in free energy along the path, from the separate reactants, their complex, or any intermediate that is reached before that rise's top. B3LYP-D4, with estimated thermal terms, judges which minima off the path are so reached. But where such a minimum seemed deep enough to raise the barrier, and its way in lay within about 30 kJ/mol of that top, ωB97M-V at 25 °C settles it for all methods. Every method's barrier is along the path that is lowest by ωB97M-V, which needn't be its own lowest. Rates are Eyring's, with no tunnelling or recrossing. The continuum is that of pure water at 25 °C at every temperature, which is a rough stand-in for a hot or concentrated bath, and its own entropy is counted in the energy. Bringing molecules together costs a gas's entropy here, so a barrier from the separate reactants probably grows too fast with temperature, by roughly 15 kJ/mol in 100 K, and these rates give no reliable activation energy."}, "known_errors": "These calculations missed their check against measurements, in every method. On 31 measured rates of molecules in water, ωB97M-V's barriers are 13 kJ/mol (17%) off on average, which is over a hundredfold in rate. It orders 49 of 53 clearly different pairs of molecules' rates rightly, but its differences are about as far off as the measured ones are large. Against 19 etch rates of Si, Ge and their compounds, each taken as one site's barrier, it's 27 kJ/mol (30%) off, and orders only 16 of 21 clear pairs rightly, so it doesn't predict selectivities. Its 22 activation energies are 30 kJ/mol (51%) too low on average. No molecule tested an oxidation, fluoride's attack on Si, or any bond of Si or Ge but Si–O, and nothing tested HfO₂, ZrO₂, a low-k film or any III–V compound but AlN. Water's own path also runs in such a bath, so a barrier above water's doesn't mean that this etchant slows the step. In our own tests, three new searches in place of the one, with an earlier and less thorough way of following them up, moved 102 barriers by 4 kJ/mol (6%) on average, 13 of them by over 10, and by at most 26. Converging and vibrating the structures again in a triple-zeta basis on every atom moved 21 smaller cases' barriers by 1.2 kJ/mol (1.4%) on average, and by at most 4. The forces leave out the grid's response. Adding it, on a finer grid, moved 34 structures' free energies by 0.3 kJ/mol on average (0.4% of a typical barrier), and by at most 3.", "separate_reactants": {"about": "The zero of every level is the cluster alone at 1 mol/L, and the etchant together with its waters at 1 mol/L, each in the continuum.", "cluster": {"centre": "Si2", "centre's_charge": 1.98, "centre's_neighbours": [{"atoms": "Si2–C1", "group": "CH₃, which leaves", "length_ang": 1.822, "bond_order": 0.84, "charge": -0.96}, {"atoms": "Si2–O3", "group": "OH", "length_ang": 1.622, "bond_order": 0.8, "charge": -0.91, "hydrogen_bonds_accepted": 0, "angle_from_the_leaving_atom": 112}, {"atoms": "Si2–F4", "group": "F", "length_ang": 1.613, "bond_order": 0.63, "charge": -0.59, "hydrogen_bonds_accepted": 0, "angle_from_the_leaving_atom": 112}, {"atoms": "Si2–F5", "group": "F", "length_ang": 1.613, "bond_order": 0.63, "charge": -0.59, "hydrogen_bonds_accepted": 0, "angle_from_the_leaving_atom": 112}], "highest_filled_eV": -12.235, "lowest_empty_eV": 0.772}, "etchant_with_its_waters": {"molecules": "OH⁻ + 3 H₂O", "highest_filled_eV": -9.85}}, "mechanism": "associative: the centre takes a new group, and the bond breaks afterwards", "lowest_path_found": [{"point": "the reactants' complex", "molecules": "SiCH₃OF₂⁻ + 4 H₂O", "free_energy_at_25_C_kJ_per_mol": {"ωB97M-V": -22.9, "PBE0-D3(BJ)": -21.0, "r²SCAN-D4": -24.7, "LC-ωPBE-D3(BJ)": -16.7, "CCSD(T)": -25.0, "ωB97M-V in C-PCM": -27.9}, "energy_without_thermal_terms_by_ωB97M-V_kJ_per_mol": -91.9, "centre": "Si2", "centre's_charge": 1.9, "centre's_neighbours": [{"atoms": "Si2–C5", "group": "CH₃, which leaves", "length_ang": 1.843, "bond_order": 0.79, "charge": -0.96}, {"atoms": "Si2–O1", "group": "O", "length_ang": 1.574, "bond_order": 0.99, "charge": -1.05, "hydrogen_bonds_accepted": 3, "angle_from_the_leaving_atom": 118}, {"atoms": "Si2–F3", "group": "F", "length_ang": 1.635, "bond_order": 0.59, "charge": -0.6, "hydrogen_bonds_accepted": 0, "angle_from_the_leaving_atom": 107}, {"atoms": "Si2–F4", "group": "F", "length_ang": 1.635, "bond_order": 0.59, "charge": -0.6, "hydrogen_bonds_accepted": 0, "angle_from_the_leaving_atom": 107}], "imaginary_modes_counted_as_real_per_cm": ["41i"]}, {"point": "saddle 1", "what": "Between the two ends of its descents, Si2–O6 forms, H10 moves from O9 to O1 and H20 moves from O6 to O9.", "unstable_mode_per_cm": "107i", "that_mode_mostly_changes": ["Si2–O6"], "free_energy_at_25_C_kJ_per_mol": {"ωB97M-V": 37.4, "PBE0-D3(BJ)": 39.2, "r²SCAN-D4": 31.9, "LC-ωPBE-D3(BJ)": 43.3, "CCSD(T)": 42.0, "ωB97M-V in C-PCM": 28.6}, "energy_without_thermal_terms_by_ωB97M-V_kJ_per_mol": -36.4, "centre": "Si2", "centre's_charge": 1.89, "centre's_neighbours": [{"atoms": "Si2–C5", "group": "CH₃, which leaves", "length_ang": 1.855, "bond_order": 0.79, "charge": -0.94}, {"atoms": "Si2–O1", "group": "OH", "length_ang": 1.637, "bond_order": 0.8, "charge": -0.96, "hydrogen_bonds_accepted": 0, "angle_from_the_leaving_atom": 122}, {"atoms": "Si2–F3", "group": "F", "length_ang": 1.641, "bond_order": 0.59, "charge": -0.6, "hydrogen_bonds_accepted": 0, "angle_from_the_leaving_atom": 117}, {"atoms": "Si2–F4", "group": "F", "length_ang": 1.68, "bond_order": 0.53, "charge": -0.64, "hydrogen_bonds_accepted": 0, "angle_from_the_leaving_atom": 99}, {"atoms": "Si2–O6", "group": "OH₂", "length_ang": 2.16, "bond_order": 0.27, "charge": -0.78, "hydrogen_bonds_accepted": 0, "angle_from_the_leaving_atom": 85}], "other_changing_bonds": [{"atoms": "O6–H20", "length_ang": 1.025, "bond_order": 0.66}, {"atoms": "O9–H20", "length_ang": 1.556, "bond_order": 0.19}]}, {"point": "intermediate 1", "what": "an adduct", "molecules": "SiCH₅O₂F₂⁻ + 3 H₂O", "free_energy_at_25_C_kJ_per_mol": {"ωB97M-V": -29.2, "PBE0-D3(BJ)": -20.5, "r²SCAN-D4": -24.9, "LC-ωPBE-D3(BJ)": -22.3, "CCSD(T)": -28.3, "ωB97M-V in C-PCM": -34.0}, "energy_without_thermal_terms_by_ωB97M-V_kJ_per_mol": -107.0, "centre": "Si2", "centre's_charge": 1.86, "centre's_neighbours": [{"atoms": "Si2–C5", "group": "CH₃, which leaves", "length_ang": 1.872, "bond_order": 0.76, "charge": -0.94}, {"atoms": "Si2–O1", "group": "OH", "length_ang": 1.694, "bond_order": 0.68, "charge": -0.89, "hydrogen_bonds_accepted": 1, "angle_from_the_leaving_atom": 120}, {"atoms": "Si2–F3", "group": "F", "length_ang": 1.759, "bond_order": 0.46, "charge": -0.68, "hydrogen_bonds_accepted": 0, "angle_from_the_leaving_atom": 94}, {"atoms": "Si2–F4", "group": "F", "length_ang": 1.748, "bond_order": 0.45, "charge": -0.64, "hydrogen_bonds_accepted": 1, "angle_from_the_leaving_atom": 91}, {"atoms": "Si2–O7", "group": "OH", "length_ang": 1.697, "bond_order": 0.68, "charge": -0.88, "hydrogen_bonds_accepted": 1, "angle_from_the_leaving_atom": 120}]}, {"point": "saddle 2", "what": "Between the two ends of its descents, Si2–C5 breaks, H10 moves from O1 to O7 and H15 moves from O7 to C5.", "unstable_mode_per_cm": "902i", "that_mode_mostly_changes": ["C5–H15", "O7–H15"], "free_energy_at_25_C_kJ_per_mol": {"ωB97M-V": 122.1, "PBE0-D3(BJ)": 122.1, "r²SCAN-D4": 107.5, "LC-ωPBE-D3(BJ)": 135.0, "CCSD(T)": 127.2, "ωB97M-V in C-PCM": 113.5}, "energy_without_thermal_terms_by_ωB97M-V_kJ_per_mol": 55.0, "centre": "Si2", "centre's_charge": 1.96, "centre's_neighbours": [{"atoms": "Si2–C5", "group": "CH₃, which leaves", "length_ang": 2.579, "bond_order": 0.24, "charge": -0.98}, {"atoms": "Si2–O1", "group": "OH", "length_ang": 1.633, "bond_order": 0.78, "charge": -0.94, "hydrogen_bonds_accepted": 0, "angle_from_the_leaving_atom": 93}, {"atoms": "Si2–F3", "group": "F", "length_ang": 1.627, "bond_order": 0.6, "charge": -0.59, "hydrogen_bonds_accepted": 0, "angle_from_the_leaving_atom": 76}, {"atoms": "Si2–F4", "group": "F", "length_ang": 1.661, "bond_order": 0.55, "charge": -0.63, "hydrogen_bonds_accepted": 0, "angle_from_the_leaving_atom": 168}, {"atoms": "Si2–O6", "group": "OH", "length_ang": 1.63, "bond_order": 0.78, "charge": -0.93, "hydrogen_bonds_accepted": 0, "angle_from_the_leaving_atom": 87}], "other_changing_bonds": [{"atoms": "C5–H15", "length_ang": 1.514, "bond_order": 0.34}, {"atoms": "O7–H15", "length_ang": 1.145, "bond_order": 0.51}]}, {"point": "the products' complex", "molecules": "SiH₃O₃F₂⁻ + CH₄ + 2 H₂O", "free_energy_at_25_C_kJ_per_mol": {"ωB97M-V": -134.6, "PBE0-D3(BJ)": -118.7, "r²SCAN-D4": -132.4, "LC-ωPBE-D3(BJ)": -126.5, "CCSD(T)": -135.7, "ωB97M-V in C-PCM": -139.8}, "energy_without_thermal_terms_by_ωB97M-V_kJ_per_mol": -205.7, "centre": "Si2", "centre's_charge": 1.95, "centre's_neighbours": [{"atoms": "Si2–C5", "group": "CH₄, which leaves", "length_ang": 4.174, "bond_order": 0, "charge": -0.67}, {"atoms": "Si2–O1", "group": "OH", "length_ang": 1.676, "bond_order": 0.7, "charge": -0.93, "hydrogen_bonds_accepted": 0}, {"atoms": "Si2–F3", "group": "F", "length_ang": 1.71, "bond_order": 0.48, "charge": -0.66, "hydrogen_bonds_accepted": 0}, {"atoms": "Si2–F4", "group": "F", "length_ang": 1.722, "bond_order": 0.48, "charge": -0.67, "hydrogen_bonds_accepted": 0}, {"atoms": "Si2–O6", "group": "OH", "length_ang": 1.686, "bond_order": 0.67, "charge": -0.9, "hydrogen_bonds_accepted": 1}, {"atoms": "Si2–O9", "group": "OH", "length_ang": 1.688, "bond_order": 0.66, "charge": -0.89, "hydrogen_bonds_accepted": 1}], "imaginary_modes_counted_as_real_per_cm": ["17i"]}], "barrier": {"at_25_C_kJ_per_mol": {"ωB97M-V": 151.3, "PBE0-D3(BJ)": 143.2, "r²SCAN-D4": 132.5, "LC-ωPBE-D3(BJ)": 157.2, "CCSD(T)": 155.6, "ωB97M-V in C-PCM": 147.6}, "range_over_the_methods_kJ_per_mol": 24.7, "that_range_as_percent_of_ωB97M-V's_barrier": 16, "by_ωB97M-V_it_runs": "from intermediate 1 to saddle 2", "its_parts_by_ωB97M-V_kJ_per_mol": {"energy_in_a_vacuum": 169.9, "the_continuum": -7.9, "zero_point_energy": -14.5, "thermal_enthalpy": -2.9, "minus_T_times_entropy": 6.7}, "the_same_rise_by_the_structures'_B3LYP-D4_kJ_per_mol": 157.3}, "rates": [{"celsius": 25, "barrier_by_ωB97M-V_kJ_per_mol": 151.3, "log10_of_the_rate_per_second_with_1_mol_per_L_of_etchant": {"ωB97M-V": -13.7, "PBE0-D3(BJ)": -12.3, "r²SCAN-D4": -10.4, "LC-ωPBE-D3(BJ)": -14.8, "CCSD(T)": -14.5, "ωB97M-V in C-PCM": -13.1}, "log10_of_the_dilute_rate_constant_from_the_separate_reactants_by_ωB97M-V_L_per_mol_s": -8.6}, {"celsius": 80, "barrier_by_ωB97M-V_kJ_per_mol": 152.3, "log10_of_the_rate_per_second_with_1_mol_per_L_of_etchant": {"ωB97M-V": -9.7, "PBE0-D3(BJ)": -8.6, "r²SCAN-D4": -7.0, "LC-ωPBE-D3(BJ)": -10.5, "CCSD(T)": -10.3, "ωB97M-V in C-PCM": -9.1}}], "net_reaction": {"about": "That bond's reaction with the neutral reagent, between separate molecules in the continuum with no explicit water, each at 1 mol/L but for water, which is pure. Against eight measured equilibria, ωB97M-V's net reactions are 28 kJ/mol (109%) too favourable for the four in which HF replaces a borate's OH, and 6 (47%) off on average for the rest.", "smiles": "C[Si](O)(F)F + O >> C + O[Si](O)(F)F", "free_energy_at_25_C_kJ_per_mol": {"ωB97M-V": -88.0, "PBE0-D3(BJ)": -82.9, "r²SCAN-D4": -93.2, "LC-ωPBE-D3(BJ)": -83.0, "CCSD(T)": -90.8, "ωB97M-V in C-PCM": -96.9}, "energy_without_thermal_terms_by_ωB97M-V_kJ_per_mol": -77.3}, "starts_in_the_search": 8399, "series": ["Si–CH₃, with OH or F on the centre, in which what changes is the number of F groups on the centre", "Si(OH)F₂–CH₃ with each etchant"], "structures_ang": {"the separate cluster": ["C -0.295 -0.477 1.139", "Si 0.006 0.411 -0.424", "O 0.866 -0.481 -1.469", "F 0.760 1.815 -0.174", "F -1.375 0.869 -1.122", "H -0.881 0.151 1.828", "H 0.661 -0.735 1.622", "H -0.852 -1.408 0.948", "H 1.111 -0.146 -2.347"], "the reactants' complex": ["O 0.003 -0.399 0.070", "Si 0.321 -1.868 -0.400", "F 1.254 -2.644 0.696", "F -1.026 -2.795 -0.369", "C 1.105 -2.095 -2.052", "O 0.445 1.894 -1.309", "O -0.783 2.938 1.211", "O -2.374 0.722 0.466", "O 1.102 1.005 2.042", "H 0.879 0.584 2.885", "H 2.070 -1.565 -2.092", "H 1.283 -3.160 -2.269", "H 0.456 -1.682 -2.841", "H 0.326 1.003 -0.889", "H -0.078 2.382 1.614", "H 0.088 2.491 -0.626", "H -1.519 0.223 0.324", "H -2.801 0.286 1.217", "H 0.719 0.405 1.340", "H -1.469 2.271 0.982"], "saddle 1": ["O -1.142 -0.573 -1.345", "Si -1.818 -0.257 0.112", "F -1.817 1.300 0.628", "F -3.387 -0.128 -0.474", "C -2.091 -1.579 1.385", "O 0.191 -0.158 0.900", "O 1.370 2.347 0.733", "O 2.885 1.157 -1.197", "O 1.408 -0.967 -1.191", "H -0.147 -0.780 -1.379", "H -2.079 -1.139 2.396", "H -3.058 -2.084 1.238", "H -1.288 -2.330 1.345", "H 0.508 0.777 0.945", "H 1.937 2.014 -0.012", "H 0.771 2.991 0.324", "H 2.356 0.286 -1.255", "H 2.828 1.554 -2.079", "H 1.781 -1.858 -1.256", "H 0.794 -0.573 0.183"], "intermediate 1": ["O 1.872 -0.293 0.207", "Si 0.793 0.952 -0.188", "F 1.610 2.007 0.959", "F -0.058 -0.195 -1.197", "C 1.130 2.065 -1.655", "O -2.625 -0.604 1.413", "O -0.636 1.126 0.711", "O 0.932 -2.825 0.936", "O -1.514 -2.367 -0.437", "H 2.542 -0.009 0.846", "H 1.664 1.504 -2.440", "H 1.723 2.955 -1.400", "H 0.177 2.399 -2.098", "H -3.462 -0.207 1.128", "H -0.523 1.733 1.457", "H -1.928 0.046 1.144", "H 1.298 -1.945 0.693", "H 0.044 -2.816 0.519", "H -0.999 -1.637 -0.841", "H -2.042 -1.890 0.243"], "saddle 2": ["O -1.860 0.051 1.633", "Si -1.795 -1.092 0.469", "F -1.501 -2.607 0.986", "F -3.435 -1.345 0.385", "C 0.778 -1.235 0.568", "O -1.616 -0.743 -1.113", "O 0.397 1.288 1.278", "O 0.858 2.533 -1.044", "O 0.562 0.194 -2.418", "H -1.052 0.627 1.706", "H 1.001 -1.756 1.517", "H 1.730 -0.788 0.218", "H 0.557 -2.012 -0.182", "H -0.743 -0.458 -1.486", "H 0.463 0.204 0.916", "H 1.070 1.374 1.970", "H 0.737 2.143 -0.132", "H 1.755 2.900 -1.050", "H 1.355 -0.338 -2.255", "H 0.740 1.058 -1.965"], "the products' complex": ["O 2.969 0.562 -1.669", "Si 1.490 0.411 -0.895", "F 0.650 0.422 -2.384", "F 2.319 0.394 0.615", "C -0.675 -0.550 2.542", "O 0.621 1.780 -0.432", "O -1.873 -1.387 -0.898", "O -2.163 1.417 -0.632", "O 0.841 -1.116 -0.585", "H 2.888 0.606 -2.632", "H 0.298 -0.149 2.858", "H -0.537 -1.559 2.128", "H -1.353 -0.597 3.407", "H -0.888 -1.338 -0.821", "H -1.205 1.622 -0.563", "H -2.038 -1.683 -1.805", "H 0.846 2.088 0.458", "H -2.173 0.441 -0.743", "H -1.105 0.104 1.770", "H 1.091 -1.469 0.281"]}, "run_times": ["search by a learned potential (OrbMol-v2) plus a model of solvation, 2 runs (11 to 20 atoms): 298 to 1,368 s each on 16 vCPUs (AMD EPYC).", "convergence of saddles, with the descents to their ends, by B3LYP-D4 in C-PCM water, in PySCF, 2 runs (20 atoms): 356 to 744 s each on 8 vCPUs (AMD EPYC).", "relaxation of the lowest candidates by B3LYP-D4 in C-PCM water, in PySCF, 3 runs (20 atoms): 234 to 359 s each on 8 vCPUs (AMD EPYC, Intel Xeon).", "vibrations by B3LYP-D4 in C-PCM water, in PySCF, 5 runs (20 atoms): 256 to 422 s each on 16 vCPUs (AMD EPYC, Intel Xeon).", "search by a learned potential (OrbMol-v2) plus a model of solvation, 4 runs (3 to 9 atoms): 10 to 171 s each on 4 vCPUs (AMD EPYC).", "relaxation of the lowest candidates by B3LYP-D4 in C-PCM water, in PySCF, 5 runs (3 to 11 atoms): 17 to 108 s each on 4 vCPUs (AMD EPYC, Intel Xeon).", "vibrations by B3LYP-D4 in C-PCM water, in PySCF, 5 runs (3 to 11 atoms): 7 to 101 s each on 4 vCPUs (AMD EPYC).", "def2-TZVPD single points in PySCF, in four functionals in SMD water, and in ωB97M-V also in C-PCM and a vacuum, 10 runs (3 to 20 atoms): 18 to 400 s each on 4 vCPUs (AMD EPYC, Intel Xeon)."]}